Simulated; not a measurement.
{"formula": "CuHg2BS4", "space_group": "I-4", "property": "point defect", "of": {"defect": "S on Hg's site", "site": ["Hg", "2c", 0, 0.5, 0.25]}, "method": {"name": "r²SCAN supercell at one k-point, searched from several starting structures in PBEsol, corrected for its size, and set against HSE06's band edges", "program": "VASP 6.6.1, with our DFT code for the band edges and the permittivity, and pydefect 0.10.1 for the correction"}, "notes": ["Only the nearest neighbours are listed, so longer bonds may be left out.", "The remaining notes are on the crystal's structure and ground state.", "r²SCAN puts Cu's and Ag's filled d levels too high, so such a compound's gap is typically 0.6 to 1.1 eV too narrow, and can close."], "caution": "Some of these results are doubtful; see the notes after them.", "structure": {"cell": {"a": 5.493, "c": 10.195}, "sites": [["Cu", "2a", 0, 0, 0], ["Hg", "2b", 0, 0, 0.5], ["Hg", "2c", 0, 0.5, 0.25], ["B", "2d", 0, 0.5, 0.75], ["S", "8g", 0.1786, 0.2794, 0.8638]], "relaxed_in": "r²SCAN", "starting_structure": "a calculated one from the Alexandria database"}, "values": {"host_band_gap_eV": 1.25, "stable_charges": [0], "further_charges_may_be_stable": true, "transition_levels": [], "formation_energy_with_fermi_level_at_valence_band_top_eV": {"0": 1.44}, "formation_energy_with_fermi_level_in_mid_gap_eV": 1.44, "growth_for_these_energies": {"favours_the_defect": "most", "chemical_potentials_from_elements_at_0_K_eV": {"S": -0.36, "Hg": -0.12}, "in_equilibrium_with": ["the phases into which the crystal would decompose, in its place", "solid HgS from the Materials Project", "solid CuBS₂ from the Materials Project", "solid B₂S₃ from our own calculations", "solid Cu₃BS₄ from Alexandria"]}, "opposite_growth": {"chemical_potentials_from_elements_at_0_K_eV": {"S": -0.48, "Hg": 0.0}, "in_equilibrium_with": ["the phases into which the crystal would decompose, in its place", "elemental Hg", "solid HgS from the Materials Project"], "adds_to_formation_energy_eV": 0.24}}, "ground_state": {"method": "r²SCAN", "program": "our DFT code", "energy_above_hull_meV_per_atom": 34, "magnetic_order": "none"}, "notes_on_the_results": {"notes": ["Charges from +4 to 0 were calculated, in a supercell of 48 atoms whose images lie 10.1 Å apart. There, at one mean-value k-point, away from Γ, VASP relaxed 16 defect structures with PBEsol, and then, with r²SCAN, the best at each charge that the defect held. A relaxation stops, often at its first step in the second functional, once it is predicted to gain under 4 meV more in the first or 8 meV in the second, and that gain is counted. One that runs out of steps may have up to 50 meV left. The size correction (after Kumagai and Oba) uses a static permittivity of 17.2 to 19.8 by axis, from our DFT code's perturbation theory with r²SCAN. That functional gives this crystal a direct gap of only 0.44 eV, so the permittivity is a rough one, from a coarse k-mesh that avoids the points of high symmetry. Of two sites it is on the one that is lowest at a charge of +4, by 0.31 eV in PBEsol. Its other charges were started only there, and on another site its levels may differ.", "Aligned by the mean electrostatic potential, HSE06's valence-band top lies 0.59 eV below r²SCAN's, and its conduction-band bottom 0.21 eV above r²SCAN's, whose gap is 0.45 eV with the supercell's settings. These values leave out spin–orbit coupling, which hardly changes the ground state's gap. Unless it is said below, a deep level stays put while those edges move, so its depth changes by that edge's shift.", "The defect seems to be neutral at every Fermi level, with no level in the gap.", "At a charge of 0, it has 2 S at 2.07 to 2.20 Å, where Hg had 4 S at 2.61 Å (of which 2 S are now 3.00 to 3.19 Å away), and lies 0.7 Å off the site.", "These energies put the crystal 34 meV per atom above its competing phases of other formulas, so it is taken as level with them, which narrows the chemical potentials' range or fixes them.", "No run was made at a negative charge, since the search stops where PBEsol shows no level of the defect's own for more electrons, so such a state isn't ruled out.", "A separate search, for the crystal's doping limits, found this defect lower, with a formation energy at the valence-band top of 1.16 eV at a charge of +2, though perhaps on another site. So a stable charge or a level may be missing or wrong here."], "on_the_method": {"known_error": "This sort of defect wasn't checked systematically, but donors' levels deeper than 0.1 eV were 0.4 eV from measured ones on average, and anion vacancies' 0.6 eV; formation energies were 0.5 eV off for Schottky and Frenkel pairs, nearly all in halides, and a like calculation of neutral oxygen vacancies was 0.8 eV off."}}, "run_times": {"this_property": ["Our DFT code, HSE06 single point with band energies (8 atoms, 5×5×5 k-mesh, bands at 2 k-points): 1.9 min on 16 vCPUs (Intel Xeon).", "Our DFT code, r²SCAN single point with band energies (8 atoms, 128 k-points, bands at 4 k-points): 4 s on 4 vCPUs (AMD EPYC 9R45).", "Our DFT code, r²SCAN DFPT permittivity and Born charges with their ground state (8 atoms, 4×4×4 k-mesh): 3.5 min on 4 vCPUs (AMD EPYC 9R14).", "Our DFT code, r²SCAN DFPT Γ-point phonons with their ground state (8 atoms, 4×4×4 k-mesh): 15 min on 4 vCPUs (AMD EPYC 9R45).", "pydefect, finite-size charge corrections, 11 runs: 2 s each on 4 vCPUs, summing to 22 s.", "Its runs, timed or not, include those on the perfect crystal, and any on an element, but not those behind its hull of competing phases."]}}